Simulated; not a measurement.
{"series": "The size of Zn on a site of Ti in metals", "what_changes": "the host", "about": "These values are gathered from the members' own records, and the series may have further members that aren't given here. A pair of members is compared in the methods that have both. The methods disagree on it if two put it in opposite orders, each by more than any stated margin, and it's otherwise too close to tell if one is within that margin. Signs are counted likewise. A percentage is null where the mean size is within the margin. Agreement between methods doesn't show that they're right.", "quantities": [{"quantity": "the relaxation volume, in Å³", "methods_and_checks": ["Plane-wave PAW DFT, from supercells' stresses, with each method on its own lattice. On about 4×4×4 k-points the main method (PBEsol, or RPBE in Fe, Co and Ni) missed 63 measured volumes of solutes and vacancies in elemental metals by just over 25% of their mean size on average, with every clear sign right, which narrowly fails a mark that was set beforehand. It was worst in iron and for both vacancies that were checked, whose contractions came out about twice the measured ones. No compound was checked. The series' departures from straight lines depend on the k-mesh, and are unsure."], "members": [{"member": "C54 TiSi2", "PBEsol": 1.6, "r²SCAN": 1.9, "RPBE": 2.6}, {"member": "rock-salt TiC", "PBEsol": 1.7, "r²SCAN": 1.9, "RPBE": 2.3}, {"member": "rock-salt TiN", "PBEsol": 1.0, "r²SCAN": 0.8, "RPBE": 1.3}], "agreement": {"margin": 0.7, "all methods": {"on_each_member's_sign": {"agree": 3, "disagree": 0}, "on_each_pair's_order": {"agree": 0, "disagree": 0, "too_close_to_tell": 3}}, "r²SCAN against PBEsol": {"on_each_member's_sign": {"agree": 3, "disagree": 0}, "on_each_pair's_order": {"agree": 0, "disagree": 0, "too_close_to_tell": 3}, "mean_difference": 0.1, "mean_absolute_difference_as_percent_of_the_mean_size": 16.3, "mean_absolute_difference_in_changes_between_members_as_percent_of_their_mean_size": null}, "RPBE against PBEsol": {"on_each_member's_sign": {"agree": 3, "disagree": 0}, "on_each_pair's_order": {"agree": 0, "disagree": 0, "too_close_to_tell": 3}, "mean_difference": 0.633, "mean_absolute_difference_as_percent_of_the_mean_size": 44.2, "mean_absolute_difference_in_changes_between_members_as_percent_of_their_mean_size": null}}}]}